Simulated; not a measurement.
{"formula": "Li8Fe4O11", "space_group": "P1", "property": "magnetic ground state among collinear orders", "method": {"name": "r²SCAN+U (U = 2.5 eV on Fe)", "program": "dft", "known_error": "On oxides and halides with a U in our tests, it told rightly whether a magnet has a net moment or is an antiferromagnet in 158 of 184, missed measured ordered moments by 0.3 μB on average, and gave an order to 10 of 11 that really have none. Its competing phases and elements may have used any of our builds. Put on one zero, their energies agreed within 0.13 meV per atom in nine of ten, but about one magnetic run in fifty ended in another state."}, "notes": ["The moments are spins alone, and a site's is that within a sphere whose radius is about 0.4 of its atom's shortest bond.", "A label such as Fe1 counts that element's sites, in the structure's order.", "In our tests on oxides, the gap in r²SCAN with a U missed measured ones by 0.5 eV on average, and was about as often too wide as too narrow."], "caution": "Some of these results are doubtful; see the notes after them.", "structure": {"cell": {"a": 5.025, "b": 5.068, "c": 8.807, "alpha": 74, "beta": 83.59, "gamma": 79.1}, "sites": [["Li", "1a", 0, 0, 0], ["Li", "1a", -0.0016, 0.546, 0.3997], ["Li", "1a", 0.0202, 0.2705, 0.7124], ["Li", "1a", 0.2592, 0.0151, 0.4783], ["Li", "1a", 0.4795, 0.4395, 0.5397], ["Li", "1a", 0.5016, 0.1058, 0.8756], ["Li", "1a", 0.5608, 0.7611, 0.2045], ["Li", "1a", 0.7622, 0.5365, 0.9595], ["Fe", "1a", 0.2564, 0.6896, 0.7878], ["Fe", "1a", 0.2669, 0.4096, 0.116], ["Fe", "1a", 0.7248, 0.1902, 0.2998], ["Fe", "1a", 0.7605, 0.8436, 0.6254], ["O", "1a", 0.1206, 0.6369, 0.5892], ["O", "1a", 0.1527, 0.3517, 0.9189], ["O", "1a", 0.3634, 0.753, 0.0107], ["O", "1a", 0.3688, 0.393, 0.331], ["O", "1a", 0.3806, 0.0222, 0.6798], ["O", "1a", 0.603, 0.5033, 0.7495], ["O", "1a", 0.6319, 0.1467, 0.1091], ["O", "1a", 0.6515, 0.8381, 0.4064], ["O", "1a", 0.8578, 0.2028, 0.4844], ["O", "1a", 0.8892, 0.4893, 0.1878], ["O", "1a", 0.9062, 0.8935, 0.8208]], "relaxed_in": "r²SCAN+U (U = 2.5 eV on Fe)", "starting_structure": "a calculated one from the Open Quantum Materials Database"}, "values": {"magnetic_order": "antiferromagnetic", "kind_of_order_is_decided_in_this_method": true, "net_moment_μB_per_formula_unit": 0.0, "site_moments_μB": {"Fe1": [3.33, -3.33], "Fe2": [3.75, -3.75], "Fe3": [3.16, -3.16], "Fe4": [3.93, -3.93], "O1": [0.29, -0.29], "O2": [0.13, -0.13], "O3": [0.32, -0.32], "O4": [0.35, -0.35], "O5": [0.08, -0.08], "O6": [0.1, -0.1], "O7": [0.11, -0.11], "O8": [0.07, -0.07], "O9": [0.08, -0.08], "O10": [0.06, -0.06], "O11": [0.11, -0.11]}, "list_of_orders": [{"order": "the ground state's order (spins opposed in none of the Fe2–Fe3 pairs at 2.82 Å, none of the Fe1–Fe4 pairs at 2.88 Å, all at 2.91 Å, all of the Fe3–Fe4 pairs at 2.92 Å and all of the Fe2–Fe3 pairs at 4.92 Å)", "energy_meV_per_magnetic_atom": -17.6}, {"order": "spins opposed in none of the Fe2–Fe3 pairs at 2.82 Å, none of the Fe1–Fe4 pairs at 2.88 Å, all at 2.91 Å, all of the Fe3–Fe4 pairs at 2.92 Å and none of the Fe2–Fe3 pairs at 4.92 Å", "energy_meV_per_magnetic_atom": -17.5}, {"order": "spins opposed in none of the Fe2–Fe3 pairs at 2.82 Å, none of the Fe1–Fe4 pairs at 2.88 Å, all at 2.91 Å, none of the Fe3–Fe4 pairs at 2.92 Å and all of the Fe2–Fe3 pairs at 4.92 Å", "energy_meV_per_magnetic_atom": -13.9}, {"order": "spins opposed in all of the Fe2–Fe3 pairs at 2.82 Å, none of the Fe1–Fe4 pairs at 2.88 Å, none at 2.91 Å, all of the Fe3–Fe4 pairs at 2.92 Å and all of the Fe2–Fe3 pairs at 4.92 Å", "energy_meV_per_magnetic_atom": -10.9}, {"order": "parallel spins", "energy_meV_per_magnetic_atom": 0}]}, "ground_state": {"method": "r²SCAN+U", "program": "dft", "energy_above_hull_meV_per_atom": 31}, "notes_on_the_results": {"notes": ["By their coarse meshes of k-points, the list's energies can be several meV off.", "Spins are parallel out to 2.85 Å, and opposed in half of the Fe1–Fe4 pairs at 2.89 Å and in all of the Fe3–Fe4 pairs at 2.93 Å.", "This is the lowest state found from 37 collinear starts. The list's distances and energies, per Fe, are from rougher runs with fewer k-points, on the structure relaxed from parallel spins. With the two compared states relaxed and with the full k-points, this state lies 20 meV per Fe below parallel spins. The list leaves out further states, from −12.7 up.", "The electrons with a U may settle in several states, and this is the lowest that a search found in this cell."]}}